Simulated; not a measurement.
{"formula": "CsAuI3", "space_group": "I4/mmm", "property": "surface energy and band edges", "of": {"face": "(1 1 2)", "termination": "I, with I at 0.11 Å and Cs2Au2I2 at 1.93 Å beneath it as cut"}, "method": {"name": "r²SCAN+rVV10 on a slab, with HSE06 for the band edges that are marked so", "program": "dft", "known_error": "In our tests on ten faces, ionisation energies were on average 0.4 eV off in HSE06 and 0.8 in r²SCAN, and up to 1.1 and 1.7 too low (MgO), and seven faces' affinities 0.3 and 0.4 eV off on average, and up to 0.9 and 1.2; the surface energy is untested."}, "notes": ["The cut breaks 12.4 Cs–I (4.13 to 4.18 Å) and 2.1 Au–I (3.13 Å) bonds per nm², besides 2.1 Au–I (3.38 Å) contacts, for the two new faces together.", "The slab is bare and stoichiometric. A learned potential (PET-OMat) chose its cut and starting positions, from which r²SCAN+rVV10 relaxed it, with its middle held. A reconstruction may have been missed.", "The values leave out spin–orbit coupling."], "caution": "Some of these results are doubtful; see the notes after them.", "values": {"surface_energy_J_per_m2": 0.2, "ionisation_energy_eV": 5.96, "electron_affinity_eV": 5.43, "ionisation_energy_hse06_eV": 6.17, "electron_affinity_hse06_eV": 5.4, "gap_at_face_eV": 0.54, "tensile_surface_stress_averaged_over_directions_N_per_m": 0.0, "outer_atoms_move_out_from_slab_middle_A": {"I": -0.13}}, "structure": {"cell": {"a": 8.216, "c": 11.992}, "sites": [["Cs", "4d", 0, 0.5, 0.25], ["Au", "2a", 0, 0, 0], ["Au", "2b", 0, 0, 0.5], ["I", "4e", 0, 0, 0.2183], ["I", "8h", 0.2689, 0.2689, 0]], "relaxed_in": "r²SCAN+rVV10", "starting_structure": "a measured one from the Crystallography Open Database", "slab": {"atoms": 50, "thickness_A": 20.9, "surface_cell": {"a": 8.35, "b": 11.62, "gamma": 90.0}}}, "ground_state": {"method": "r²SCAN+rVV10", "program": "dft", "energy_above_hull_meV_per_atom": 0, "magnetic_order": "none"}, "notes_on_the_results": {"notes": ["The final run leaves forces of up to 0.22 eV/Å, so the slab isn't fully relaxed.", "The remaining notes are on the crystal's structure and ground state.", "Only estimates put some other structures of this formula higher, so one may still be lower. They rest partly on a stored DFT result in the DFT code's r²SCAN, shifted by a fit to the scale of the DFT code's r²SCAN+rVV10, and partly on a structure that a learned potential relaxed, and DFT didn't.", "In our tests on compounds of Rh, Ir, Pd, Pt or Au with oxygen or a halogen, so narrow a gap in r²SCAN+rVV10 was typically 45 to 65% narrower than HSE06's, which may itself be too wide."]}, "run_times": {"this_property": ["The learned potential PET-OMat, first guess at the structure, which DFT may not use (10 atoms): 10 s on 4 vCPUs (Intel Xeon).", "The learned potential PET-OMat, screening and relaxations of candidate slabs, 3 runs (at most 128 atoms): from 48 s (1 face) to 6.5 min (12 faces) on 16 vCPUs, summing to 8.2 min.", "r²SCAN+rVV10 relaxation in a fixed cell (30 atoms, 6 k-points, cell with vacuum, 5 steps): 85 s on 4 vCPUs (AMD EPYC 9R45).", "r²SCAN+rVV10 single point, 3 runs: from 20 s (10 atoms, 108 k-points) to 51 s (30 atoms, 12 k-points, cell with vacuum) on 4 vCPUs, summing to 2.0 min.", "r²SCAN+rVV10 single point (20 atoms, 40 k-points): 21 s on 16 vCPUs (Intel Xeon).", "r²SCAN+rVV10 relaxation in a fixed cell, 7 runs (cell with vacuum): from 23 s (30 atoms, 9 k-points, 5 steps) to 3.0 min (60 atoms, 6 k-points, 10 steps) on 16 vCPUs (AMD EPYC), summing to 11 min.", "r²SCAN+rVV10 single point, 14 runs: from 17 s (30 atoms, 4 k-points, cell with vacuum) to 2.1 min (60 atoms, 8 k-points, cell with vacuum) on 16 vCPUs, summing to 13 min.", "r²SCAN+rVV10 single point, 2 runs: 28 s (10 atoms, 80 k-points) and 38 s (30 atoms, 4 k-points, cell with vacuum) on 4 vCPUs (AMD EPYC).", "r²SCAN+rVV10 single point with band energies, 4 runs (cell with vacuum): from 85 s (40 atoms, 16 k-points, bands at 16 k-points) to 4.7 min (60 atoms, 8 k-points, bands at 17 k-points) on 16 vCPUs (AMD EPYC), summing to 12 min.", "r²SCAN+rVV10 single point with band energies (10 atoms, 75 k-points, bands at 1 k-point): 13 s on 4 vCPUs (AMD EPYC).", "HSE06 single point with band energies (10 atoms, 75 k-points, bands at 3 k-points): 44 s on 16 vCPUs (AMD EPYC).", "HSE06 single point, 4 runs (4 k-points, cell with vacuum): from 91 s (30 atoms) to 4.5 min (40 atoms) on 16 vCPUs (AMD EPYC), summing to 12 min.", "Together these used 15 vCPU-hours.", "These runs were for 5 cuts of its faces together."]}}